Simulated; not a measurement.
{"formula": "Li2ZnSnSe4", "space_group": "Pc", "property": "the gap in a hybrid made for molecules, with unscreened exchange at long range", "method": {"name": "a long-range corrected hybrid, starting from the crystal as relaxed in r²SCAN", "program": "dft", "settings": {"hybrid": "CAM-B3LYP"}, "run_in": "CAM-B3LYP", "as_run": ["The DFT code calculated the crystal as relaxed in r²SCAN, with no atom moved, in CAM-B3LYP, which has 19% exact exchange at short range and 65% at long range, with parameters fitted to molecules."], "in_general": "CAM-B3LYP (Yanai et al., 2004) and LC-ωPBE (Vydrov and Scuseria, 2006) lack a crystal's screening. Spin–orbit coupling and zero-point motion are left out. Allowing for those, in our tests CAM-B3LYP's gaps were 1 to 3 eV too wide in semiconductors and main-group oxides, and LC-ωPBE's 4 to 5, reaching 5 and 7 with partly filled d shells. CAM-B3LYP was within about 1 eV in alkali halides and alkaline-earth fluorides. The DFT code gives the levels and the moments. Our own scripts find the band edges, taking levels between the k-mesh's points from a like hybrid of shorter range."}, "notes": ["The DFT code calculated the crystal as relaxed in r²SCAN, with no atom moved, in CAM-B3LYP, which has 19% exact exchange at short range and 65% at long range, with parameters fitted to molecules."], "values": {"band_gap_by_CAM-B3LYP_in_eV": 5.11}, "structure": {"cell": {"a": 6.732, "b": 7.068, "c": 10.738, "beta": 128.78}, "sites": [["Li", "2a", 0, 0.1598, 0], ["Li", "2a", 0.2534, 0.335, 0.755], ["Zn", "2a", 0.7475, 0.3249, 0.2509], ["Sn", "2a", 0.4995, 0.1729, 0.5028], ["Se", "2a", 0.1166, 0.1822, 0.4982], ["Se", "2a", 0.382, 0.3277, 0.2515], ["Se", "2a", 0.6275, 0.1673, 0.0086], ["Se", "2a", 0.8689, 0.3455, 0.7507]], "relaxed_in": "r²SCAN", "starting_structure": "a measured one from the Crystallography Open Database"}, "notes_on_the_results": {"notes": ["Band gap (CAM-B3LYP): 5.11 eV, direct, at Γ. r²SCAN's own gap is 2.07 eV, and direct."]}, "run_times": {"this_calculation": ["CAM-B3LYP single point (16 atoms, 36 k-points): 5.8 min on 16 vCPUs (AMD EPYC).", "The DFT code, double-range-separated hybrid single point with band energies (16 atoms, 36 k-points, bands at 7 k-points): 5.5 min on 16 vCPUs (AMD EPYC).", "Together these used 3.0 vCPU-hours."]}}